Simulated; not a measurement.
{"formula": "Cd2As2O7", "space_group": "C2/m", "property": "electric field gradients and quadrupole couplings", "method": {"name": "r²SCAN", "program": "dft", "known_error": "In our tests on 74 crystals, 83 quadrupole couplings of various elements lay typically 10% from the measured ones, and within 25% four times in five, though small ones can be far off."}, "notes": ["The gradients are for atoms at rest. Vzz is the tensor's principal value of largest size. A coupling is the size of eQVzz/h, for the isotope's tabulated quadrupole moment Q (Stone, IAEA, INDC(NDS)-0833, 2021). A site's number counts its element's sites in the structure's order.", "The remaining notes are on the crystal's structure and ground state.", "A real form can lie above another if it is made at high pressure or temperature. DFT can also misrank two forms, as r²SCAN puts rutile above anatase, and hcp Co above bcc.", "The gap in r²SCAN is typically 20 to 30% too narrow, by our tests."], "caution": "The crystal's structure or ground state is in some doubt; see the notes after the results.", "values": {"sites": {"Cd": {"Vzz_1e21_V_per_m2": 5.65, "asymmetry": 0.58}, "As": {"Vzz_1e21_V_per_m2": 15.7, "asymmetry": 0.08, "Vzz_axis": "towards a neighbouring O", "isotope": "75As", "quadrupole_coupling_size_MHz": 118, "highest_NQR_line_MHz": 59.2}, "O1": {"Vzz_1e21_V_per_m2": 18.3, "asymmetry": 0.03, "isotope": "17O", "quadrupole_coupling_size_MHz": 11.4, "highest_NQR_line_MHz": 3.41}, "O2": {"Vzz_1e21_V_per_m2": 13.8, "asymmetry": 0.37, "isotope": "17O", "quadrupole_coupling_size_MHz": 8.57, "highest_NQR_line_MHz": 2.5}, "O3": {"Vzz_1e21_V_per_m2": 13.8, "asymmetry": 0.46, "isotope": "17O", "quadrupole_coupling_size_MHz": 8.54, "highest_NQR_line_MHz": 2.47}}}, "structure": {"cell": {"a": 7, "b": 9.067, "c": 4.871, "beta": 101.73}, "sites": [["Cd", "4g", 0, 0.3039, 0], ["As", "4i", 0.227, 0, 0.41], ["O", "2c", 0, 0, 0.5], ["O", "4i", 0.3853, 0, 0.7168], ["O", "8j", 0.2355, 0.1544, 0.2236]], "relaxed_in": "r²SCAN", "starting_structure": "a measured one from the Crystallography Open Database"}, "ground_state": {"method": "r²SCAN", "program": "dft", "energy_above_hull_meV_per_atom": 7, "magnetic_order": "none"}, "notes_on_the_results": {"notes": ["By Löwdin's projections, As's p orbital along the axis of Vzz holds 0.65 electrons, and the two across it 0.66 each on average. These counts move charge from anions to cations, so they compare only between sites with like neighbours, and to about 0.03 electron. In our tests an imbalance of under 0.2 electron followed the gradient poorly.", "The remaining notes are on the crystal's structure and ground state.", "The crystal lies 7 meV per atom above another structure of this formula, one built by analogy with a form of Cd₂V₂O₇, in space group P-1."]}, "run_times": {"this_property": ["r²SCAN single point with electric field gradients (11 atoms, 288 k-points): 11 s on 4 vCPUs (AMD EPYC).", "r²SCAN single point (11 atoms, 288 k-points): 19 s on 4 vCPUs (AMD EPYC).", "Together these used 2.0 vCPU-minutes."]}}